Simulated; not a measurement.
{"material": "amorphous Hf₀.₇Mg₀.₃O₁.₄₆N₀.₁₆ on GaN", "family": "amorphous insulators on GaN and silicon carbide", "design": {"channel": "GaN", "host": "Hf", "guest": "Mg", "share": 0.3, "nitrogen": 0.1}, "what": "one cell of amorphous Hf₀.₇Mg₀.₃O₁.₄₆N₀.₁₆", "formula": "Hf28Mg12N6O59", "method": "Quenched from the melt with the learned potential PET-MAD, which also gave the vibrations, and relaxed with its cell in r²SCAN (our DFT code). The gap with vibrations is from one snapshot, so its difference from the gap at rest is noisy. A gap is at Γ. It passes over one filled level for every 20 anions, and up to as many empty ones that are spread over fewer than ten atoms. The optical permittivity is from r²SCAN in VASP.", "check_against_measurements": {"summary": "Barriers for holes were compared with 18 photoemission values from three groups, mostly of simple oxides on GaN. A change of insulator within one group's values was 0.63 eV off, against 1.03 eV for predicting no change, but among the metal oxides alone it was hardly better than predicting no change. Barriers for electrons failed the same check (1.6 eV off, no better than no change), and oxynitrides, the interface's own dipole and the other properties are unchecked.", "properties": {"barrier for holes": {"bar": "missed, with an error in a change of 0.63 eV, where 0.5 was allowed and predicting no change gives 1.03", "least_change_taken_as_resolved": "0.65 eV"}}, "failed": {"barrier for electrons": "an error in a change of 1.63 eV, against a bar of 0.50 and 1.60 for predicting no change"}}, "known_limit": "Against 12 measured cases on GaN and SiC, ten of this method's conduction edges were within about 0.8 eV, as often high as low. MgO's was about 3 eV too low, and that of an oxide of Al and Ti 1.5 eV too high. So a change in the barrier for electrons between insulators was no better than predicting none.", "caveats": ["By our own rule, a cell is partly crystallised if its cations' strongest Bragg peak is over half a perfect crystal's. Glassy ones have 0.15 to 0.4 of it, and some lie between.", "The hybrid's gaps of these glasses can miss those of real films by about 2 eV either way. Silica's is 9.9 eV against a measured 8.9 (Afanas'ev and Stesmans, 2000), and MgO's barriers on GaN are 2.3 eV for holes and 0.1 for electrons, against a measured 1.2 and 2.8 (Supardan and colleagues, 2019)."], "quench_ps": 14.1, "partly_crystallised": false, "density_g_cm3": 7.762, "optical_permittivity_zz": 4.053, "gap_ev": {"r2scan": 4.004, "hse06": 4.935, "dielectric_dependent_pbe0": 5.647, "dielectric_dependent_pbe0_with_vibrations": 5.44}, "cations": {"Hf": {"anions_around": 6.036, "median_bond_angstrom": 2.099}, "Mg": {"anions_around": 4.667, "median_bond_angstrom": 2.016}}, "largest_force_left_ev_angstrom": 0.02, "structure_from_learned_potential": {"lattice_angstrom": [[11.058, 0.0, 0.0], [0.0, 11.058, 0.0], [0.0, 0.0, 11.058]], "sites_fractional": [["O", 0.9271, 0.7629, 0.4081], ["O", 0.958, 0.4376, 0.708], ["O", 0.2963, 0.1776, 0.393], ["O", 0.8622, 0.2705, 0.9761], ["O", 0.9048, 0.6026, 0.9106], ["O", 0.602, 0.8254, 0.795], ["Hf", 0.5304, 0.7088, 0.6766], ["Hf", 0.5931, 0.8966, 0.4401], ["Hf", 0.7352, 0.1634, 0.8837], ["Hf", 0.4859, 0.1874, 0.3597], ["Hf", 0.2525, 0.7275, 0.9072], ["Hf", 0.657, 0.7014, 0.2108], ["Hf", 0.545, 0.5643, 0.9407], ["N", 0.9457, 0.69, 0.6179], ["O", 0.8529, 0.1042, 0.74], ["O", 0.1976, 0.4492, 0.5855], ["Hf", 0.0449, 0.2122, 0.9831], ["N", 0.3045, 0.0834, 0.622], ["O", 0.7962, 0.7485, 0.1007], ["Hf", 0.2823, 0.8981, 0.636], ["O", 0.4147, 0.6675, 0.8433], ["O", 0.6301, 0.0887, 0.7411], ["Mg", 0.258, 0.0827, 0.8134], ["Hf", 0.4487, 0.1786, 0.019], ["O", 0.0908, 0.9754, 0.6393], ["O", 0.0747, 0.1976, 0.3587], ["O", 0.4058, 0.2305, 0.1946], ["O", 0.2391, 0.4029, 0.192], ["O", 0.0569, 0.3876, 0.9112], ["Mg", 0.5713, 0.8757, 0.9614], ["Mg", 0.9107, 0.3647, 0.5508], ["Hf", 0.7518, 0.1184, 0.5863], ["O", 0.6645, 0.726, 0.5484], ["Hf", 0.4248, 0.4378, 0.2178], ["O", 0.845, 0.3813, 0.2264], ["O", 0.6334, 0.2707, 0.2807], ["N", 0.4424, 0.427, 0.0209], ["O", 0.4843, 0.0046, 0.3184], ["Hf", 0.812, 0.6261, 0.5039], ["O", 0.4895, 0.3236, 0.636], ["O", 0.2806, 0.8301, 0.06], ["N", 0.6206, 0.2207, 0.013], ["Mg", 0.742, 0.9234, 0.7673], ["Hf", 0.1215, 0.3478, 0.7267], ["O", 0.1536, 0.6564, 0.7563], ["Mg", 0.1969, 0.5776, 0.2038], ["O", 0.1128, 0.1762, 0.8094], ["Hf", 0.9071, 0.221, 0.2918], ["O", 0.1738, 0.6287, 0.3817], ["O", 0.2635, 0.8385, 0.3137], ["Hf", 0.9866, 0.7119, 0.7966], ["O", 0.2035, 0.7653, 0.5429], ["O", 0.0586, 0.2432, 0.5883], ["Mg", 0.1188, 0.927, 0.0515], ["O", 0.8354, 0.2264, 0.4651], ["O", 0.2185, 0.5853, 0.0183], ["O", 0.7022, 0.8781, 0.265], ["N", 0.4472, 0.8488, 0.558], ["O", 0.0573, 0.9591, 0.4213], ["O", 0.7619, 0.6018, 0.3277], ["Hf", 0.4693, 0.1536, 0.6718], ["O", 0.6027, 0.4985, 0.2034], ["O", 0.5749, 0.1109, 0.5103], ["O", 0.7121, 0.4759, 0.9809], ["O", 0.2744, 0.8998, 0.8147], ["O", 0.7343, 0.4587, 0.5344], ["Hf", 0.1476, 0.113, 0.5064], ["Hf", 0.2619, 0.4151, 0.9747], ["Hf", 0.8186, 0.9328, 0.1306], ["Mg", 0.6346, 0.4157, 0.675], ["O", 0.9652, 0.5069, 0.4549], ["O", 0.3681, 0.597, 0.2646], ["Hf", 0.3551, 0.7069, 0.4188], ["Mg", 0.9595, 0.6984, 0.0578], ["O", 0.8291, 0.0949, 0.2046], ["Hf", 0.6948, 0.3532, 0.1176], ["O", 0.0703, 0.7876, 0.9447], ["Hf", 0.2097, 0.2196, 0.228], ["O", 0.2235, 0.0427, 0.1668], ["O", 0.0386, 0.249, 0.1561], ["O", 0.4118, 0.1544, 0.8449], ["Hf", 0.3598, 0.932, 0.1885], ["Mg", 0.6533, 0.4305, 0.3742], ["O", 0.7428, 0.3218, 0.7763], ["Hf", 0.868, 0.4285, 0.8705], ["N", 0.7719, 0.9497, 0.5377], ["O", 0.5206, 0.7593, 0.3337], ["O", 0.7367, 0.9791, 0.9628], ["O", 0.0081, 0.0377, 0.9698], ["O", 0.56, 0.7119, 0.0504], ["O", 0.9102, 0.8734, 0.757], ["Mg", 0.9241, 0.5321, 0.2832], ["O", 0.4222, 0.6002, 0.5538], ["O", 0.6063, 0.5598, 0.7657], ["O", 0.2796, 0.388, 0.803], ["Hf", 0.0758, 0.8026, 0.3156], ["Hf", 0.1064, 0.6005, 0.5512], ["Hf", 0.946, 0.8782, 0.5574], ["O", 0.4606, 0.3801, 0.3933], ["O", 0.2367, 0.2318, 0.0203], ["O", 0.0328, 0.6411, 0.2019], ["Mg", 0.0021, 0.0257, 0.7888], ["O", 0.9942, 0.8799, 0.1702], ["O", 0.4698, 0.9997, 0.0508], ["Mg", 0.3739, 0.4307, 0.5526]]}, "structure_after_r2scan": {"lattice_angstrom": [[10.893, -0.092, 0.049], [-0.092, 11.171, 0.055], [0.049, 0.055, 11.108]], "sites_fractional": [["O", 0.922, 0.7645, 0.4119], ["O", 0.962, 0.4387, 0.7065], ["O", 0.2963, 0.1811, 0.3927], ["O", 0.8539, 0.2697, 0.9805], ["O", 0.9112, 0.5976, 0.9113], ["O", 0.5998, 0.8251, 0.7929], ["Hf", 0.5304, 0.7078, 0.6754], ["Hf", 0.5964, 0.8955, 0.4357], ["Hf", 0.7267, 0.1631, 0.8845], ["Hf", 0.4887, 0.1885, 0.358], ["Hf", 0.2527, 0.7279, 0.9086], ["Hf", 0.6655, 0.7054, 0.2075], ["Hf", 0.5483, 0.5682, 0.9399], ["N", 0.9433, 0.6889, 0.6201], ["O", 0.8491, 0.1018, 0.7422], ["O", 0.1981, 0.4488, 0.5893], ["Hf", 0.039, 0.2091, 0.987], ["N", 0.3068, 0.08, 0.6183], ["O", 0.8047, 0.7536, 0.0938], ["Hf", 0.2819, 0.8951, 0.6327], ["O", 0.4142, 0.6666, 0.8439], ["O", 0.6234, 0.0903, 0.7421], ["Mg", 0.2518, 0.075, 0.8035], ["Hf", 0.4373, 0.1697, 0.0206], ["O", 0.0889, 0.9756, 0.6443], ["O", 0.0705, 0.1893, 0.358], ["O", 0.4083, 0.2375, 0.1936], ["O", 0.2365, 0.4036, 0.1949], ["O", 0.0517, 0.3809, 0.9113], ["Mg", 0.5726, 0.8743, 0.9598], ["Mg", 0.9102, 0.3667, 0.5517], ["Hf", 0.7498, 0.1211, 0.588], ["O", 0.6657, 0.7274, 0.5459], ["Hf", 0.4272, 0.4404, 0.2159], ["O", 0.8492, 0.381, 0.2279], ["O", 0.6419, 0.2654, 0.2788], ["N", 0.4373, 0.4409, 0.0209], ["O", 0.4888, 0.0069, 0.3194], ["Hf", 0.8107, 0.6252, 0.5038], ["O", 0.4823, 0.3293, 0.6407], ["O", 0.2837, 0.8284, 0.0604], ["N", 0.6094, 0.2249, 0.0088], ["Mg", 0.738, 0.929, 0.7658], ["Hf", 0.1216, 0.3441, 0.7283], ["O", 0.1542, 0.6621, 0.7562], ["Mg", 0.1988, 0.5783, 0.2067], ["O", 0.1085, 0.1701, 0.816], ["Hf", 0.9021, 0.2191, 0.2926], ["O", 0.1769, 0.6243, 0.3856], ["O", 0.2656, 0.836, 0.3125], ["Hf", 0.9846, 0.7136, 0.7969], ["O", 0.1973, 0.7673, 0.5379], ["O", 0.0623, 0.2405, 0.5901], ["Mg", 0.124, 0.9279, 0.0543], ["O", 0.8365, 0.229, 0.4677], ["O", 0.2053, 0.5865, 0.018], ["O", 0.7098, 0.8781, 0.2575], ["N", 0.4473, 0.8465, 0.5528], ["O", 0.0601, 0.9556, 0.4263], ["O", 0.7629, 0.6018, 0.3264], ["Hf", 0.466, 0.1603, 0.6741], ["O", 0.6093, 0.4919, 0.1987], ["O", 0.5744, 0.1265, 0.5132], ["O", 0.713, 0.4743, 0.9783], ["O", 0.2782, 0.8962, 0.811], ["O", 0.7329, 0.4573, 0.5327], ["Hf", 0.1471, 0.1112, 0.5061], ["Hf", 0.2571, 0.4186, 0.978], ["Hf", 0.8313, 0.9369, 0.1209], ["Mg", 0.6331, 0.4169, 0.6757], ["O", 0.9663, 0.5086, 0.4566], ["O", 0.3726, 0.5972, 0.2648], ["Hf", 0.357, 0.7063, 0.4182], ["Mg", 0.9671, 0.6932, 0.0571], ["O", 0.8285, 0.0942, 0.2011], ["Hf", 0.699, 0.3484, 0.1134], ["O", 0.0697, 0.7942, 0.9428], ["Hf", 0.2091, 0.2204, 0.2285], ["O", 0.2382, 0.0454, 0.1634], ["O", 0.0366, 0.2477, 0.1575], ["O", 0.4023, 0.152, 0.8462], ["Hf", 0.3671, 0.9276, 0.1896], ["Mg", 0.6594, 0.4277, 0.3691], ["O", 0.7433, 0.3207, 0.7735], ["Hf", 0.8677, 0.4269, 0.8695], ["N", 0.7687, 0.9546, 0.5375], ["O", 0.5238, 0.7618, 0.3291], ["O", 0.7344, 0.9823, 0.959], ["O", 0.9949, 0.0334, 0.982], ["O", 0.5645, 0.7125, 0.0504], ["O", 0.9044, 0.8711, 0.7567], ["Mg", 0.9261, 0.5297, 0.2858], ["O", 0.4206, 0.6006, 0.5528], ["O", 0.6101, 0.5626, 0.7626], ["O", 0.2772, 0.3874, 0.8085], ["Hf", 0.0763, 0.8006, 0.3212], ["Hf", 0.1064, 0.5986, 0.556], ["Hf", 0.9423, 0.8772, 0.5599], ["O", 0.4674, 0.3797, 0.3912], ["O", 0.233, 0.2356, 0.0242], ["O", 0.0339, 0.6443, 0.2073], ["Mg", 0.9949, 0.0217, 0.7949], ["O", 0.0029, 0.8828, 0.1775], ["O", 0.4747, 0.9967, 0.0502], ["Mg", 0.375, 0.4315, 0.546]]}, "run_times": ["r²SCAN and HSE06 on the channel's crystal in our DFT code (4 atoms): 11 s on 16 vCPUs (Intel Xeon).", "melt, quench and vibrations of the glass with PET-MAD, 6 runs (105 atoms): 1,005 to 2,029 s each on 4 vCPUs (AMD EPYC, Intel Xeon).", "r²SCAN relaxation of the glass in our DFT code, 6 runs (105 atoms): 197 to 789 s each on 16 vCPUs (Intel Xeon).", "levels of the glass in our DFT code, once with HSE06 and twice with dielectric-dependent PBE0, 6 runs (105 atoms): 624 to 1,485 s each on 16 vCPUs (Intel Xeon).", "melt and quench of the insulator on the channel with PET-MAD, 10 runs (289 atoms): 1,126 to 2,081 s each on 16 vCPUs (AMD EPYC).", "r²SCAN relaxation of the stack in our DFT code, 10 runs (379 atoms): 362 to 1,571 s each on 16 vCPUs (Intel Xeon)."]}